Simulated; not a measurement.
{"formula": "Ca4LaPd5", "space_group": "P4/mmm", "property": "electric field gradients and quadrupole couplings", "method": {"name": "r²SCAN", "program": "our DFT code", "known_error": "In our tests on 74 crystals, 83 quadrupole couplings of various elements lay typically 10% from the measured ones, and within 25% four times in five, though small ones can be far off."}, "notes": ["The gradients are for atoms at rest. Vzz is the tensor's principal value of largest size. A coupling is the size of eQVzz/h, for the isotope's tabulated quadrupole moment Q (Stone, IAEA, INDC(NDS)-0833, 2021). A site's number counts its element's sites in the structure's order."], "caution": "Some of these results are doubtful; see the notes after them.", "values": {"sites": {"Ca1": {"Vzz_1e21_V_per_m2": 0.52, "asymmetry": 0.0, "isotope": "43Ca", "quadrupole_coupling_size_MHz": 0.512, "highest_NQR_line_MHz": 0.11}, "Ca2": {"Vzz_1e21_V_per_m2": 0.28, "asymmetry": 0.0, "isotope": "43Ca", "quadrupole_coupling_size_MHz": 0.28, "highest_NQR_line_MHz": 0.06}, "La": {"Vzz_1e21_V_per_m2": -6.2, "asymmetry": 0.0, "Vzz_axis": "along c", "isotope": "139La", "quadrupole_coupling_size_MHz": 30.9, "highest_NQR_line_MHz": 6.62}, "Pd1": {"Vzz_1e21_V_per_m2": 0.06, "asymmetry": 0.0, "isotope": "105Pd", "quadrupole_coupling_size_MHz": 0.93, "highest_NQR_line_MHz": 0.279}, "Pd2": {"Vzz_1e21_V_per_m2": 0.8, "asymmetry": 0.0, "isotope": "105Pd", "quadrupole_coupling_size_MHz": 12.8, "highest_NQR_line_MHz": 3.83}, "Pd3": {"Vzz_1e21_V_per_m2": null}}}, "structure": {"cell": {"a": 3.548, "c": 17.659}, "sites": [["Ca", "2g", 0, 0, 0.207], ["Ca", "2g", 0, 0, 0.4024], ["La", "1a", 0, 0, 0], ["Pd", "1d", 0.5, 0.5, 0.5], ["Pd", "2h", 0.5, 0.5, 0.1032], ["Pd", "2h", 0.5, 0.5, 0.3042]], "relaxed_in": "r²SCAN", "starting_structure": "a calculated one from the Alexandria database"}, "ground_state": {"method": "r²SCAN", "program": "our DFT code", "energy_above_hull_meV_per_atom": 25, "magnetic_order": "none"}, "notes_on_the_results": {"notes": ["In 10²¹ V/m², Vzz comes out as +0.09 (asymmetry 0.00) at Pd3. That isn't given as a value, since it changes much with the k-points.", "At La, a coarser mesh of k-points changes the gradient by 7%.", "The gradient at Pd1 and Pd2 is what is left of large parts that cancel. In our repeats of gradients over 0.3 × 10²¹ V/m² that passed our other checks, our DFT code's and VASP's sizes differed by over a quarter at 3 of 36 sites of Pd and 12 of 55 of Pt.", "At Ca1, Ca2, Pd1 and Pd2, a coarser mesh of k-points may change the gradient by up to a quarter, or by 0.04 × 10²¹ V/m² where it is small."]}, "run_times": {"this_property": ["Our DFT code, r²SCAN single point with electric field gradients, 2 runs (10 atoms): 12 s (900 k-points) and 16 s (1,734 k-points) on 16 vCPUs (AMD EPYC)."]}}